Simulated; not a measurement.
{"formula": "YMnInBr6", "space_group": "P-31c", "property": "magnetocrystalline anisotropy and orbital moments", "method": {"name": "r²SCAN with spin–orbit coupling, in the projected form, by second variation", "program": "dft", "known_error": "On insulators with first-row d³ or high-spin d⁵ ions in our tests, it missed the measured anisotropy by up to 0.35 meV per magnetic atom. On eight of those in the DFT code, second variation missed by up to 0.13 meV, which was half of that crystal's measured value, and gave the wrong sign for one with a tiny anisotropy. r²SCAN has no unique form for spins that can tilt. On 60 random magnets with small cells, in the DFT code but with older PAW data and coarser k-meshes, the spin–orbit part in its multicollinear form, which we trust less, differed from the projected form's by a median of 21%, and had the other sign for 6. In the projected form, second variation came within 10% of self-consistent runs for 56 of the 58 of those that had both."}, "notes": ["These values belong to the calculated collinear order, which may well not be the real one, and another order would have others.", "Spin–orbit coupling is added to the collinear state by second variation. In r²SCAN the spin moments within atomic spheres are Mn ±4.52 μB. This calculation leaves out the U, so its moments and gap differ from the ground state's. Without spin–orbit coupling, and on a rough k-mesh, the gap is about 2.9 eV.", "The anisotropy is for 0 K, and includes the dipolar energy. We haven't tested the orbital moments against measurements.", "The remaining notes are on the crystal's structure and ground state.", "In our tests on five chlorides and bromides, the gap in r²SCAN with a U was up to 1.5 eV too narrow.", "r²SCAN+U+rVV10 can choose the wrong magnetic order, or give one to a crystal that really has none."], "caution": "Some of these results are doubtful; see the notes after them.", "values": {"anisotropy_constant_MJ_per_m3": -0.014, "anisotropy_energy_meV_per_magnetic_atom": -0.027, "easy_plane_at_right_angles_to": "c", "direction_is_clear_of_the_known_error": false, "orbital_moments_μB": {"spins along c": {"Mn": 0.013}, "spins along [1 −1 0]": {"Mn": 0.012}}}, "structure": {"cell": {"a": 7.09, "c": 13.833}, "sites": [["Y", "2c", "1/3", "2/3", 0.25], ["Mn", "2d", "2/3", "1/3", 0.25], ["In", "2b", 0, 0, 0], ["Br", "12i", 0.0103, 0.3768, 0.635]], "relaxed_in": "r²SCAN+U+rVV10 (U = 1.7 eV on Mn)", "starting_structure": "a calculated one from the Alexandria database"}, "ground_state": {"method": "r²SCAN+U+rVV10", "program": "dft", "energy_above_hull_meV_per_atom": 34, "magnetic_order": "antiferromagnetic", "kind_of_order_is_decided_in_this_method": false}, "notes_on_the_results": {"notes": ["In the calculated order, spins are parallel out to 7.09 Å, and opposed in all of the Mn–Mn pairs at 8.04 Å and in all at 10.72 Å. The real crystal's pattern can be another.", "The spins come out lying in the plane at right angles to c. Along c they cost 0.0266 meV per magnetic atom more, so K = −0.0142 MJ/m³. K is less than semilocal functionals usually miss by in an insulator, so which direction is easier isn't settled.", "In meV per magnetic atom, the energy along [1 −1 0] less that along c is made of +0.0029 from spin–orbit coupling in second variation and −0.0296 from the dipolar fields between the atoms (without a sample's shape). Half the change in each element's spin–orbit energy is Y +0.0013, Mn +0.0000, In −0.0007, Br +0.0022. That splits what two elements cause together equally between them, and would add up to the first part if second order were exact.", "Orbital moments are means over a site's atoms, projected on orthogonalised (Löwdin) atomic orbitals, in second variation, and positive where parallel to the atom's spin.", "The dipolar part is summed over the spin density of the run without spin–orbit coupling. It leaves out each atom's field on itself, taking an atom to be all the points that lie nearest to it. With touching spheres as the atoms, it would be −0.0298 meV per magnetic atom, in place of −0.0296.", "In its projected form, r²SCAN sees the spin density only along the direction that is being tested, so a tilt of the spins away from that direction has no exchange field.", "The finest k-mesh has 256 points, with a smearing of 0.05 eV. The directions are compared by their free energies at that smearing. The PAW data and the cutoff, of 528 eV, are the defaults of the DFT code.", "The remaining notes are on the crystal's structure and ground state.", "The magnetic order is undecided, since the lowest states are too close to rank with confidence. The spins lie 7.1 Å or more apart and hardly couple, so they would be paramagnetic at all but the lowest temperatures.", "The gap depends on the order: in r²SCAN+U+rVV10 and on the same k-points, another state, with a net moment of 5.0 μB per formula unit, has a gap that is 0.15 eV narrower."]}, "run_times": {"this_property": ["r²SCAN single point (18 atoms, 32 k-points, spin-polarised): 24 s on 8 vCPUs (Intel Xeon).", "NumPy and SciPy, dipolar sum over the spin density: 24 s on 8 vCPUs (Intel Xeon).", "r²SCAN single point with force-theorem magnetic anisotropy, continued from the converged state, 2 runs (18 atoms, 32 k-points, spin-polarised): 85 s and 3.4 min (256-point k-mesh for the non-self-consistent bands) on 8 vCPUs (Intel Xeon).", "Together these used 45 vCPU-minutes."]}}